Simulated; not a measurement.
{"formula": "NiV2O6", "space_group": "P-1", "property": "Bader charges", "method": {"name": "r²SCAN+U (U = 2.4 eV on Ni and 1 eV on V), with Bader's analysis of the density", "program": "our DFT code", "known_error": "In our tests on over 100 crystals, our DFT code's and VASP's mean charges of an element differed by 0.01 e in the median, and by about 0.3 e at most, in perchlorates, where our DFT code's match a calculation with all the electrons."}, "notes": ["Sites are numbered by element in the order of the structure's list, and are given only where an element's atoms differ by 0.05 e or more.", "A Bader charge is not an oxidation state: in a salt it's usually smaller, and in an alloy it also counts how the atoms share the space.", "Our own script averages the atoms' charges, and gives any maximum of the density on a bond between two like atoms of a non-metal or metalloid to those atoms.", "The remaining notes are on the crystal's structure and ground state.", "In our tests on oxides of divalent Mn or Ni, the gap in r²SCAN with a U was mostly too narrow, by up to 1.8 eV.", "r²SCAN+U can choose the wrong magnetic order, or give one to a crystal that really has none."], "caution": "The crystal's structure or ground state is in some doubt; see the notes after the results.", "structure": {"cell": {"a": 4.793, "b": 7.142, "c": 8.793, "alpha": 102.13, "beta": 90.19, "gamma": 94.42}, "sites": [["Ni", "1a", 0, 0, 0], ["Ni", "2i", 0.0082, 0.0132, 0.6671], ["V", "2i", 0.1176, 0.5828, 0.7632], ["V", "2i", 0.4527, 0.7151, 0.107], ["V", "2i", 0.4545, 0.7145, 0.4688], ["O", "2i", 0.1109, 0.8236, 0.8013], ["O", "2i", 0.1699, 0.8476, 0.1402], ["O", "2i", 0.1691, 0.8458, 0.4807], ["O", "2i", 0.2079, 0.5252, 0.2541], ["O", "2i", 0.2948, 0.5237, 0.5852], ["O", "2i", 0.2946, 0.526, 0.9225], ["O", "2i", 0.3442, 0.1662, 0.3914], ["O", "2i", 0.3458, 0.1648, 0.9912], ["O", "2i", 0.3655, 0.2114, 0.7002]], "relaxed_in": "r²SCAN+U (U = 2.4 eV on Ni and 1 eV on V)", "starting_structure": "a measured one from the Crystallography Open Database"}, "values": {"mean_charges_e": {"Ni": 1.44, "V": 2.33, "O": -1.02}, "charges_of_unlike_sites_e": {"O1": -1.03, "O2": -1.02, "O3": -1.02, "O4": -1.04, "O5": -1.12, "O6": -1.12, "O7": -0.84, "O8": -0.85, "O9": -1.1}, "mean_basin_volumes_Å3": {"Ni": 8.4, "V": 6.9, "O": 12.6}}, "ground_state": {"method": "r²SCAN+U", "program": "our DFT code", "energy_above_hull_meV_per_atom": 0, "magnetic_order": "ferromagnetic", "kind_of_order_is_decided_in_this_method": false}, "notes_on_the_results": {"notes": ["The remaining notes are on the crystal's structure and ground state.", "The magnetic order is undecided, since the lowest states are too close to rank with confidence.", "The gap depends on the order: in r²SCAN+U and on the same k-points, another state, with opposed spins and no net moment, has a gap that is 0.09 eV wider."]}, "run_times": {"this_property": ["Our DFT code, r²SCAN+U single point with Bader charges (27 atoms, 168 k-points, spin-polarised): 82 s on 16 vCPUs (Intel Xeon)."]}}